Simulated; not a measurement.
{"formula": "PbTe", "space_group": "Fm-3m", "property": "the band gap in the modified Becke–Johnson potential, a semilocal stand-in for a hybrid", "method": {"name": "the mBJ potential, starting from the crystal as relaxed in r²SCAN+rVV10", "program": "VASP 6.6.1", "run_in": "mBJ", "in_general": "Tran and Blaha's potential (2009) is made for gaps. It is self-consistent on the ground state's structure and magnetic order, without spin–orbit coupling. In our tests against measured gaps, it erred by 0.2 eV without bias for 29 common s–p semiconductors, where r²SCAN was 0.55 too low. mBJ averaged 0.7 too low for wide-gap insulators, 0.4 for empty d shells and 1.3 for copper(I). Open d shells can be far off. VASP gives the potential and its levels, and our own scripts find the band edges.", "caveats": ["The authors of mBJ fitted its two parameters to the measured band gaps of 23 solids, and this crystal may have been among them."]}, "values": {"band_gap_in_mBJ_in_eV": 1.15, "excess_of_the_least_direct_gap_over_the_band_gap_in_mBJ_in_eV": 0}, "structure": {"cell": {"a": 6.492}, "sites": [["Pb", "4a", 0, 0, 0], ["Te", "4b", 0.5, 0.5, 0.5]], "relaxed_in": "r²SCAN+rVV10", "starting_structure": "a measured one from the Crystallography Open Database"}, "notes_on_the_results": {"notes": ["Band gap in mBJ, by VASP, on the structure that r²SCAN+rVV10 gave: 1.15 eV, direct, at L.", "The potential's strength c, which follows from the cell's mean of |∇ρ|/ρ, is 1.21. Becke and Johnson's own potential has c = 1.", "Band gap in r²SCAN+rVV10 itself, by our DFT code in the ground state: 1.02 eV, direct, at L."]}, "run_times": {"this_calculation": ["VASP, mBJ ground state and band-edge search (2 atoms, 5×5×5 k-mesh): 36 s on 16 vCPUs (AMD EPYC)."]}}